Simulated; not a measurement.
{"formula": "AgMo2SbO8", "space_group": "I-4", "property": "effective masses", "method": {"name": "r²SCAN without spin–orbit coupling or phonons, as the bare bands' conductivity masses, averaged over each edge's carriers at 300 K", "program": "The DFT code and BoltzTraP2 26.3.1", "known_error": "In our tests against HSE06 with spin–orbit coupling, r²SCAN's mean masses were 8% off for the electrons of 12 semiconductors and 13% off for the holes of nine, which were mostly too light."}, "notes": ["A carrier's mass is the harmonic mean over directions.", "The distance to the next band is the least at one k-point, among the states within 0.1 eV of the edge.", "Spin–orbit coupling on its heavy atoms can change the masses markedly.", "Coordinates of k are in the reciprocal axes of the conventional cell.", "The remaining notes are on the crystal's structure and ground state.", "r²SCAN puts Cu's and Ag's filled d levels too high, so such a compound's gap is typically 0.8 to 1.5 eV too narrow, and can close."], "values": {"electron_mass_mₑ": 1.6, "electron_masses_by_direction_mₑ": {"in the ab plane": 1.1, "along c": 50}, "electron_density_of_states_mass_mₑ": 5.9, "effective_density_of_conduction_states_at_300_K_per_cm3": 3.6e+20, "conduction_bottom_at": "near k = (0.48, 0, 0)", "distance_to_the_next_conduction_band_eV": 0.56, "hole_mass_mₑ": 2.6, "hole_masses_by_direction_mₑ": {"in the ab plane": 1.7, "along c": 43}, "hole_density_of_states_mass_mₑ": 5.6, "effective_density_of_valence_states_at_300_K_per_cm3": 3.3e+20, "valence_top_at": "zone-boundary point k = (0.5, 0.5, 0.5)", "distance_to_the_next_valence_band_eV": 0.1}, "structure": {"cell": {"a": 5.225, "c": 11.365}, "sites": [["Ag", "2a", 0, 0, 0], ["Mo", "2b", 0, 0, 0.5], ["Mo", "2c", 0, 0.5, 0.25], ["Sb", "2d", 0, 0.5, 0.75], ["O", "8g", 0.1454, 0.2414, 0.5887], ["O", "8g", 0.1626, 0.7421, 0.1685]], "relaxed_in": "r²SCAN", "starting_structure": "a calculated one from the Open Quantum Materials Database"}, "ground_state": {"method": "r²SCAN", "program": "dft", "energy_above_hull_meV_per_atom": 71, "magnetic_order": "none"}, "run_times": {"this_property": ["r²SCAN single point with band energies (12 atoms, 75 k-points, bands at 67 k-points): 8 s on 4 vCPUs (AMD EPYC).", "r²SCAN single point with band energies, 4 runs (12 atoms, 75 k-points): from 14 s (bands at 258 k-points) to 18 s (bands at 320 k-points) on 16 vCPUs (AMD EPYC), summing to 65 s.", "BoltzTraP2, band interpolation and Boltzmann transport (12 atoms, 6 bands, 582 irreducible k-points): 7 s on 4 vCPUs (Intel Xeon).", "Together these used 18 vCPU-minutes."]}}